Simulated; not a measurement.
{"formula": "Zn2SnO4", "space_group": "Imma", "property": "point defect", "of": {"defect": "F on O's site", "site": ["O", "8h", 0, 0.0168, 0.2348]}, "method": {"name": "HSE06 supercell at one k-point, with the atoms held where r²SCAN left them after a search in PBEsol, and corrected for its size", "program": "VASP 6.6.1, with our DFT code for the band gap and the permittivities, and pydefect 0.10.1 for the correction", "known_error": "Twenty donors' levels were 0.13 eV from measured ones on average, but the eight deeper than 0.1 eV were 0.3 off and the worst 1.2."}, "notes": ["Only the nearest neighbours are listed, so longer bonds may be left out.", "The remaining notes are on the crystal's structure and ground state.", "The gap of an oxide of Zn, Cd, In or tetravalent Sn in r²SCAN is often half the real one."], "caution": "Some of these results are doubtful; see the notes after them.", "values": {"host_band_gap_eV": 2.82, "stable_charges": [1, 0], "transition_levels": [{"charges": "+1/0", "above_valence_band_eV": 2.79, "below_conduction_band_eV": 0.03, "kind": "shallow donor"}]}, "structure": {"cell": {"a": 5.996, "b": 6.236, "c": 8.672}, "sites": [["Zn", "4c", 0.25, 0.25, 0.25], ["Zn", "4e", 0, 0.25, 0.641], ["Sn", "4a", 0, 0, 0], ["O", "8h", 0, 0.0168, 0.2348], ["O", "8i", 0.2332, 0.25, 0.0008]], "relaxed_in": "r²SCAN", "starting_structure": "a calculated one from the Materials Project"}, "ground_state": {"method": "r²SCAN", "program": "our DFT code", "energy_above_hull_meV_per_atom": 19, "magnetic_order": "none"}, "notes_on_the_results": {"notes": ["Charges from +1 to −1 were calculated, in a supercell of 84 atoms whose images lie 10.5 Å apart. There, at one mean-value k-point, away from Γ, VASP relaxed ten defect structures with PBEsol, and then, with r²SCAN, the best at each charge that the defect held. A relaxation stops, often at its first step in the second functional, once it is predicted to gain under 4 meV more in the first or 8 meV in the second, and that gain is counted. One that runs out of steps may have up to 50 meV left. The size correction (after Kumagai and Oba) uses a static permittivity of 10.7 to 11.2 by axis. Of two sites it is on the one that is lowest at a charge of +1, by 0.43 eV in PBEsol. Its other charges were started only there, and on another site its levels may differ.", "VASP then ran HSE06 on two of the defect's structures and on the perfect cell, with the atoms held. Those are the states that were stable in r²SCAN or might become so, and the hybrid hasn't tested any other charge. The valence-band top is the perfect cell's highest level, moved by r²SCAN's step from its k-point to the true top, and the gap of 2.8 eV is HSE06's by our DFT code. These values leave out spin–orbit coupling, which hardly changes the ground state's gap.", "As the Fermi level rises through the gap, the defect's charge goes from +1 to 0. (+1/0) is shallow: no deeper state of its electron was found, and a hydrogen-like model with a calculated band mass of 0.25 free-electron masses binds it by roughly 0.029 eV. No negative state was found to be stable in the gap.", "Counting from the valence-band top, the study from r²SCAN's energies, in the same gap, has (+1/0) shallow, about 0.029 eV from the conduction-band bottom by a hydrogen-like model.", "At a charge of +1, it has 3 Zn at 2.14 to 2.33 Å and 1 Sn at 2.15 Å, where O had 3 Zn at 1.98 to 2.09 Å and 1 Sn at 2.04 Å.", "In HSE06 some of the charge is in a band at a charge of 0, so that state is left out.", "At a charge of −1 the extra electrons spread widely from each of the search's usual starting structures that settled in PBEsol, whose conduction band lies too low. So four distorted starting structures were relaxed again at a k-point where that band lies 0.92 eV higher. The lowest structure that kept those electrons localised was relaxed in r²SCAN at the usual k-point, and kept them there too.", "These further numbers aren't settled. A state at a charge of 0 isn't counted, since some of the charge is in a band. If it is counted, then by HSE06's own states, at +1 and 0, (+1/0) lies 0.67 eV inside the conduction band. The energy of so spread an electron depends on the cell. At its one k-point, the perfect crystal's lowest empty level lies 1.03 eV above the conduction-band bottom, and the electron gains up to 0.13 eV by exchange with itself.", "A shallow level's depth isn't the hybrid's own, since the model takes its mass and permittivity from the study in r²SCAN. HSE06 often makes so wide a gap too narrow, by a few tenths of an eV or, in the widest, by over 2 eV, so levels may lie further from one edge or both than is given, and one just inside the true gap may be missed.", "The remaining notes are on the crystal's structure and ground state.", "Learned potentials relaxed some other structures of this formula and put them higher, and DFT didn't calculate them, so one may still be lower."]}, "run_times": {"this_property": ["Our DFT code, r²SCAN single point (14 atoms, 4×4×4 k-mesh): 7 s on 4 vCPUs (AMD EPYC).", "Our DFT code, HSE06 single point (14 atoms, 4×4×4 k-mesh): 36 s on 16 vCPUs (AMD EPYC).", "Our DFT code, r²SCAN single point with band energies (14 atoms, 5×5×5 k-mesh, bands at 4 k-points): 9 s on 4 vCPUs (AMD EPYC).", "Our DFT code, r²SCAN DFPT Γ-point phonons, permittivity and Born charges with their ground state (14 atoms, 5×5×5 k-mesh, further k-points of its own for the field's response): 59 s on 16 vCPUs (AMD EPYC).", "pydefect, finite-size charge corrections, 14 runs: 2 to 4 s each on 4 vCPUs (AMD EPYC), summing to 38 s.", "Its runs, timed or not, include those on the perfect crystal, and the semilocal search for the defect's structures."]}}